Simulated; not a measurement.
{"formula": "SrIrPtGa2", "space_group": "P4/nmm", "property": "relaxed structure and formation energy", "method": {"name": "r²SCAN", "program": "our DFT code", "known_error": "On alloys and other crystals with few anions or none in our tests, it missed measured formation enthalpies by 0.05 eV per atom and volumes by 1.5% on average. Its competing phases and elements may have used any of our builds. Put on one zero, their energies agreed within 0.13 meV per atom in nine of ten, but about one magnetic run in fifty ended in another state."}, "notes": ["A learned potential took the relaxation's first steps, and DFT finished it. No distortion of lower symmetry was looked for, except any that an order of spins or orbitals brings, so the crystal may be unstable against one.", "The values with spin–orbit coupling rest on a further run, with no atom moved. All the others leave it out. In our tests on six compounds, our DFT code and VASP differed by 0.01 eV per atom on average in the coupling's effect on the formation energy.", "The hull is built from a list of measured and predicted phases of these elements, in the same method. Most of those were relaxed by a learned potential and then loosely by DFT, which in a few left the potential's cell as it was.", "In our tests the cohesive energies of 22 transition metals missed by 0.4 eV per atom on average, and a compound carries its elements' errors in proportion.", "The states at the Fermi level are averaged over about 0.1 eV.", "A label such as Ga1 counts that element's sites, in the structure's order.", "The formation energy is relative to fcc Sr (ferromagnetic in r²SCAN, unlike the real metal; the moments lower that metal by about 8 meV per Sr atom), fcc Ir, fcc Pt and α-Ga."], "structure": {"origin_choice": 2, "cell": {"a": 4.334, "c": 10.282}, "sites": [["Sr", "2c", 0.25, 0.25, 0.2501], ["Ir", "2c", 0.25, 0.25, 0.6274], ["Pt", "2a", 0.75, 0.25, 0], ["Ga", "2b", 0.75, 0.25, 0.5], ["Ga", "2c", 0.25, 0.25, 0.87]], "relaxed_in": "r²SCAN", "before_relaxation": {"source": "a calculated one from the Open Quantum Materials Database", "space_group": "P4/nmm", "origin_choice": 2, "cell": {"a": 4.401, "c": 10.247}, "sites": [["Sr", "2c", 0.25, 0.25, 0.2482], ["Ir", "2c", 0.25, 0.25, 0.6257], ["Pt", "2a", 0.75, 0.25, 0], ["Ga", "2b", 0.75, 0.25, 0.5], ["Ga", "2c", 0.25, 0.25, 0.8702]]}}, "values": {"formation_energy_eV_per_atom": -0.766, "energy_above_hull_meV_per_atom": 47, "cohesive_energy_eV_per_atom": 4.82, "band_gap_eV": 0.0, "states_at_fermi_level_per_eV_per_atom": 0.5, "unenhanced_sommerfeld_coefficient_mJ_per_K2_per_mol_of_atoms": 1.17, "density_g_per_cm3": 10.56, "volume_Å3_per_atom": 19.32, "magnetic_order": "none", "formation_energy_with_spin_orbit_eV_per_atom": -0.74, "band_gap_with_spin_orbit_eV": 0.0, "states_at_fermi_level_with_spin_orbit_per_eV_per_atom": 0.51, "dimensions_of_bonding": 3, "is_polar": false, "nearest_neighbours_Å": {"Ir–Ga": 2.49, "Pt–Ga": 2.55, "Sr–Ga": 3.3}, "neighbours": {"Sr": "8 Ga (4 at 3.30 and 4 at 3.36 Å), 4 Ir at 3.31 Å and 4 Pt at 3.36 Å", "Ir": "5 Ga (1 at 2.49 and 4 at 2.53 Å) and 4 Sr at 3.31 Å", "Pt": "4 Ga at 2.55 Å, 4 Pt at 3.06 Å and 4 Sr at 3.36 Å [distorted cuboctahedron]", "Ga1": "4 Ir at 2.53 Å, 4 Ga at 3.06 Å and 4 Sr at 3.36 Å", "Ga2": "1 Ir at 2.49 Å, 4 Pt at 2.55 Å and 4 Sr at 3.30 Å"}, "lowest_mixture_of_other_formulas": [{"formula": "Sr2IrPt3Ga4", "space_group": "P-4m2", "share_of_atoms": 0.667, "formation_energy_eV_per_atom": -0.882, "structure_is_from": "Alexandria"}, {"formula": "SrIr2Ga2", "space_group": "Fddd", "share_of_atoms": 0.333, "formation_energy_eV_per_atom": -0.674, "structure_is_by_analogy": true}], "energy_above_that_mixture_meV_per_atom": 47}, "notes_on_the_results": {"notes": ["Another structure of this formula, one from OQMD in space group P4/nmm too but with its atoms arranged differently, lies 42 meV per atom below the crystal. That structure has a formation energy of −0.808 eV per atom and 19.4 Å³ per atom, and is listed with 10 atoms in its primitive cell. On its own mesh of k-points, that structure's gap is zero in r²SCAN.", "No lower state came from starting with parallel or opposed spins. The first, coarse run had moments, which died in the relaxation."]}, "run_times": {"relaxation_and_ground_state": ["The learned potential PET-MAD, first guess at the structure, which DFT may not use (10 atoms): 13 s on 4 vCPUs (AMD EPYC).", "Our DFT code, r²SCAN single point, 9 runs (10 atoms): from 15 s (192 k-points, light settings) to 41 s (192 k-points, spin-polarised, light settings) on 4 vCPUs (Intel Xeon), summing to 4.1 min.", "Our DFT code, r²SCAN single point, 3 runs (20 atoms, spin-polarised, light settings): from 14 s (100 k-points) to 41 s (96 k-points) on 16 vCPUs, summing to 72 s.", "Our DFT code, r²SCAN relaxation, 3 runs (10 atoms): from 20 s (486 k-points, 6 steps) to 35 s (196 k-points, spin-polarised, 7 steps) on 16 vCPUs (Intel Xeon), summing to 76 s.", "Our DFT code, r²SCAN single point with band energies (10 atoms, 256 k-points, bands at 115 k-points): 17 s on 16 vCPUs (Intel Xeon).", "Our DFT code, r²SCAN single point with density of states (10 atoms, 147 k-points, 1,176-point k-mesh for the density of states): 9 s on 16 vCPUs (Intel Xeon).", "Our DFT code, r²SCAN+SOC single point with density of states (10 atoms, 147 k-points, 1,176-point k-mesh for the density of states): 41 s on 16 vCPUs (Intel Xeon).", "Together these used 75 vCPU-minutes."]}}